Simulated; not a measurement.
{"formula": "Pd8Te2Se", "space_group": "C2/m", "property": "relaxed structure and formation energy", "method": {"name": "r²SCAN", "program": "dft", "known_error": "On compounds other than oxides and halides in our tests, it missed measured formation enthalpies by 0.06 eV per atom and volumes by 1.6% on average. Its competing phases and elements may have used any of our builds. Put on one zero, their energies agreed within 0.13 meV per atom in nine of ten, but about one magnetic run in fifty ended in another state."}, "notes": ["The values with spin–orbit coupling rest on a further run, with no atom moved. All the others leave it out.", "The hull is built from a list of measured and predicted phases of these elements, in the same method. Most of those were relaxed by a learned potential and then loosely by DFT, which in a few left the potential's cell as it was.", "In our tests the cohesive energies of 22 transition metals missed by 0.4 eV per atom on average, and a compound carries its elements' errors in proportion.", "The states at the Fermi level are averaged over about 0.1 eV.", "A label such as Pd1 counts that element's sites, in the structure's order.", "Our list of phases has no other structure of this formula, so none was compared."], "structure": {"cell": {"a": 14.081, "b": 4.349, "c": 7.008, "beta": 119.01}, "sites": [["Pd", "4i", 0.0732, 0, 0.4161], ["Pd", "4i", 0.1769, 0, 0.9038], ["Pd", "4i", 0.3071, 0, 0.6826], ["Pd", "4i", 0.4572, 0, 0.1456], ["Te", "4i", 0.3284, 0, 0.3321], ["Se", "2a", 0, 0, 0]], "relaxed_in": "r²SCAN", "before_relaxation": {"source": "a calculated one from the Alexandria database", "space_group": "C2/m", "cell": {"a": 14.073, "b": 4.384, "c": 7.188, "beta": 120.14}, "sites": [["Pd", "4i", 0.0703, 0, 0.4118], ["Pd", "4i", 0.1784, 0, 0.8989], ["Pd", "4i", 0.3079, 0, 0.6792], ["Pd", "4i", 0.4544, 0, 0.1396], ["Te", "4i", 0.3288, 0, 0.3335], ["Se", "2a", 0, 0, 0]]}}, "values": {"formation_energy_eV_per_atom": -0.231, "energy_above_hull_meV_per_atom": 48, "cohesive_energy_eV_per_atom": 3.86, "band_gap_eV": 0.0, "states_at_fermi_level_per_eV_per_atom": 0.44, "unenhanced_sommerfeld_coefficient_mJ_per_K2_per_mol_of_atoms": 1.05, "density_g_per_cm3": 10.49, "volume_Å3_per_atom": 17.06, "magnetic_order": "none", "formation_energy_with_spin_orbit_eV_per_atom": -0.221, "band_gap_with_spin_orbit_eV": 0.0, "states_at_fermi_level_with_spin_orbit_per_eV_per_atom": 0.44, "dimensions_of_bonding": 3, "is_polar": false, "nearest_neighbours_Å": {"Pd–Se": 2.58, "Pd–Te": 2.61}, "neighbours": {"Pd1": "1 Se at 2.58 Å, 2 Te at 2.72 Å and 8 Pd at 2.82 to 3.13 Å", "Pd2": "3 Te at 2.71 Å, 7 Pd at 2.79 to 3.13 Å and 1 Se at 2.88 Å", "Pd3": "3 Te (1 at 2.61 and 2 at 2.86 Å), 8 Pd at 2.89 to 3.14 Å and 2 Se at 3.35 Å", "Pd4": "2 Se at 2.59 Å, 1 Te at 2.70 Å and 7 Pd at 2.79 to 2.93 Å [1 more Te at 3.43 Å]", "Te": "9 Pd at 2.61 to 2.86 Å", "Se": "12 Pd (8 at 2.58 to 2.88 and 4 at 3.35 Å)"}, "lowest_mixture_of_other_formulas": [{"formula": "Pd5Te", "space_group": "C2/m", "share_of_atoms": 0.603, "formation_energy_eV_per_atom": -0.208, "structure_is_by_analogy": true}, {"formula": "Pd3Te2", "space_group": "R32", "share_of_atoms": 0.203, "formation_energy_eV_per_atom": -0.398, "structure_is_from": "OQMD"}, {"formula": "Pd17Se15", "space_group": "Pm-3m", "share_of_atoms": 0.194, "formation_energy_eV_per_atom": -0.375, "structure_is_from": "the Materials Project"}], "energy_above_that_mixture_meV_per_atom": 48}, "notes_on_the_results": {"notes": ["DFT reaches this structure both by itself and after a learned potential has taken the relaxation's first steps. No distortion of lower symmetry was looked for, except any that an order of spins or orbitals brings, so the crystal may be unstable against one.", "Through its 1 to 3 Te and 1 to 2 Se, each Pd shares edges with 4 to 13 Pd, and corners with 19 to 20 Pd (Pd–Se/Te–Pd 66 to 180°).", "The formation energy is relative to fcc Pd (ferromagnetic in r²SCAN, unlike the real metal; the moments lower that metal by about 10 meV per Pd atom), trigonal Te and trigonal Se.", "No lower state came from starting with parallel spins."]}, "run_times": {"relaxation_and_ground_state": ["The learned potential PET-MAD, first guess at the structure, which DFT may not use (11 atoms): 13 s on 4 vCPUs (Intel Xeon).", "r²SCAN single point, 3 runs (11 atoms): from 11 s (48 k-points, spin-polarised) to 17 s (200 k-points, light settings) on 4 vCPUs (AMD EPYC), summing to 40 s.", "r²SCAN single point, 3 runs (11 atoms): from 10 s (200 k-points, spin-polarised, light settings) to 15 s (480 k-points) on 16 vCPUs (AMD EPYC), summing to 37 s.", "r²SCAN relaxation, 2 runs (11 atoms): 7 s (80 k-points, 4 steps) and 25 s (192 k-points, 9 steps) on 16 vCPUs (AMD EPYC).", "r²SCAN single point with band energies (11 atoms, 240 k-points, bands at 314 k-points): 20 s on 16 vCPUs (AMD EPYC).", "r²SCAN single point with density of states (11 atoms, 108 k-points, 864-point k-mesh for the density of states): 15 s on 16 vCPUs (AMD EPYC).", "r²SCAN+SOC single point with density of states (11 atoms, 108 k-points, 864-point k-mesh for the density of states): 48 s on 16 vCPUs (AMD EPYC).", "Together these used 44 vCPU-minutes."]}}